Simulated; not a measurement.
{"series": "A vacancy on N's site in different crystals, at a charge of +1, as a scatterer of heat", "what_changes": "the host, in order of its own conductivity", "about": "These values are gathered from the members' own records, and the series may have further members that aren't given here. A pair of members is compared in the methods that have both. The methods disagree on it if two put it in opposite orders, each by more than any stated margin, and it's otherwise too close to tell if one is within that margin. Signs are counted likewise. A percentage is null where the mean size is within the margin. Agreement between methods doesn't show that they're right.", "quantities": [{"quantity": "the thermal resistivity that 1e20 defects per cm³ add at 300 K, in m K/kW", "methods_and_checks": ["Each value is from VASP's force constants in that method, our T-matrix for one defect, and phono3py's Boltzmann equation, with our own sum over the three lowest branches. HSE06 and PBEsol take part of their force constants from r²SCAN, so the three aren't independent. Scattering by free carriers is left out, and for dopants that give them the measured added resistivity is typically four times r²SCAN's. For other impurities r²SCAN's is typically off by a factor of 1.6, either way. Both missed our pass mark of 1.5. Defects nearly always lower the conductivity, so the tally of signs says little here."], "members": [{"member": "InN", "r²SCAN": 18.0, "HSE06": 16.2, "PBEsol": 18.6}, {"member": "β-Si3N4, at 2c (0.3333, 0.6667, 0.25)", "note": "Our conductivity of pure β-Si3N4 is 1.5 to 2 times the measured one.", "r²SCAN": 4.4, "HSE06": 4.45, "PBEsol": 4.99}, {"member": "β-Si3N4, at 6h (0.3303, 0.299, 0.25)", "note": "Our conductivity of pure β-Si3N4 is 1.5 to 2 times the measured one.", "r²SCAN": 5.99, "HSE06": 6.63, "PBEsol": 7.62}, {"member": "GaN", "r²SCAN": 6.82, "HSE06": 6.19, "PBEsol": 6.82}, {"member": "AlN", "r²SCAN": 2.66, "HSE06": 2.64, "PBEsol": 2.92}, {"member": "cubic BN", "r²SCAN": 1.41, "HSE06": 1.31, "PBEsol": 1.34}], "agreement": {"all methods": {"on_each_member's_sign": {"agree": 6, "disagree": 0}, "on_each_pair's_order": {"agree": 14, "disagree": 1}}, "HSE06 against r²SCAN": {"on_each_member's_sign": {"agree": 6, "disagree": 0}, "on_each_pair's_order": {"agree": 14, "disagree": 1}, "mean_difference": -0.31, "mean_absolute_difference_as_percent_of_the_mean_size": 8.2, "mean_absolute_difference_in_changes_between_members_as_percent_of_their_mean_size": 14.8}, "PBEsol against r²SCAN": {"on_each_member's_sign": {"agree": 6, "disagree": 0}, "on_each_pair's_order": {"agree": 14, "disagree": 1}, "mean_difference": 0.502, "mean_absolute_difference_as_percent_of_the_mean_size": 8.0, "mean_absolute_difference_in_changes_between_members_as_percent_of_their_mean_size": 11.0}}}, {"quantity": "the fall in the conductivity, as a mean over directions, at 300 K with 1e20 defects per cm³, in per cent", "methods_and_checks": ["Each value is from VASP's force constants in that method, our T-matrix for one defect, and phono3py's Boltzmann equation, with our own sum over the three lowest branches. HSE06 and PBEsol take part of their force constants from r²SCAN, so the three aren't independent. Scattering by free carriers is left out, and for dopants that give them the measured added resistivity is typically four times r²SCAN's. For other impurities r²SCAN's is typically off by a factor of 1.6, either way. Both missed our pass mark of 1.5. Defects nearly always lower the conductivity, so the tally of signs says little here."], "members": [{"member": "InN", "r²SCAN": 67.2, "HSE06": 67.4, "PBEsol": 66.9}, {"member": "β-Si3N4, at 2c (0.3333, 0.6667, 0.25)", "note": "Our conductivity of pure β-Si3N4 is 1.5 to 2 times the measured one.", "r²SCAN": 47.8, "HSE06": 48.0, "PBEsol": 45.1}, {"member": "β-Si3N4, at 6h (0.3303, 0.299, 0.25)", "note": "Our conductivity of pure β-Si3N4 is 1.5 to 2 times the measured one.", "r²SCAN": 55.5, "HSE06": 57.9, "PBEsol": 55.7}, {"member": "GaN", "r²SCAN": 61.7, "HSE06": 59.2, "PBEsol": 60.1}, {"member": "AlN", "r²SCAN": 47.4, "HSE06": 46.9, "PBEsol": 47.4}, {"member": "cubic BN", "r²SCAN": 52.6, "HSE06": 53.5, "PBEsol": 53.1}], "agreement": {"margin": 1.0, "all methods": {"on_each_member's_sign": {"agree": 6, "disagree": 0}, "on_each_pair's_order": {"agree": 14, "disagree": 1}}, "HSE06 against r²SCAN": {"on_each_member's_sign": {"agree": 6, "disagree": 0}, "on_each_pair's_order": {"agree": 14, "disagree": 0, "too_close_to_tell": 1}, "mean_difference": 0.117, "mean_absolute_difference_as_percent_of_the_mean_size": 2.0, "mean_absolute_difference_in_changes_between_members_as_percent_of_their_mean_size": 20.0}, "PBEsol against r²SCAN": {"on_each_member's_sign": {"agree": 6, "disagree": 0}, "on_each_pair's_order": {"agree": 14, "disagree": 0, "too_close_to_tell": 1}, "mean_difference": -0.65, "mean_absolute_difference_as_percent_of_the_mean_size": 1.6, "mean_absolute_difference_in_changes_between_members_as_percent_of_their_mean_size": 15.1}}}]}